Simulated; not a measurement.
{"formula": "Ba2Ca2Sb2O", "space_group": "I4/mmm", "property": "Seebeck coefficient against doping and temperature", "of": {"carriers": "holes"}, "method": {"name": "Boltzmann equation at a constant relaxation time, on r²SCAN's bands with spin–orbit coupling and without rVV10", "program": "The DFT code and BoltzTraP2 26.3.1", "known_error": "In our tests on 18 doped crystals with gaps under 1 eV in r²SCAN, it missed 76 measured coefficients by 24 μV/K in the median, and nine in ten by under 100. Our checks add no k-points between the lines that a note describes, so a value can occasionally be off by several times what they show, above all where many bands cross near an edge, as in a supercell."}, "notes": ["Each mass is that of one parabolic band with as many holes and the same conductivity or Seebeck coefficient. Those are of the holes alone, and count the undoped crystal's own among them.", "While one sign of carrier conducts, the coefficient depends on how the relaxation time changes with energy, and not on its length. The second set of values has scattering in proportion to the density of states, which in doped crystals missed measurements by more, nearly always falling short, and sometimes had the wrong sign.", "The highest power factor is sought among the dopings of 10¹⁷ to 10²¹ per cm³ that give the coefficient the carriers' own sign, and leave the Fermi level within 0.5 eV of the gap.", "Doping only moves the Fermi level in the static crystal's bands, which is crude at 10²¹ per cm³. Phonon drag and polarons are left out, and whether the crystal can be so doped or so heated isn't calculated.", "The remaining notes are on the crystal's structure and ground state.", "Without spin–orbit coupling, a narrow gap in r²SCAN+rVV10 of a compound of Sb, Te, Hg or Tl can be too wide as well as too narrow.", "With spin–orbit coupling a gap in r²SCAN+rVV10 is usually too narrow, so it needn't be nearer the real one than the gap without."], "caution": "Some of these results are doubtful; see the notes after them.", "values": {"net_doping_per_cm3": [1e+18, 1e+19, 1e+20, 1e+21], "seebeck_coefficient_microvolt_per_K": {"300 K": [361, 179, 55, 22], "600 K": [446, 268, 104, 48], "900 K": [130, 312, 153, 72]}, "seebeck_coefficient_with_scattering_by_density_of_states_microvolt_per_K": {"300 K": [300, 121, 25, -11], "600 K": [371, 202, 48, -29], "900 K": [1, 232, 79, -34]}, "seebeck_coefficient_by_axis_microvolt_per_K": {"a": {"300 K": [362, 179, 55, 22], "600 K": [447, 268, 104, 48], "900 K": [139, 313, 153, 72]}, "c": {"300 K": [347, 159, 9, 19], "600 K": [392, 232, 86, 45], "900 K": [-105, 272, 164, 79]}}, "conductivity_over_relaxation_time_1e18_per_ohm_m_s": {"300 K": [0.12, 1.1, 8.2, 30], "600 K": [0.098, 0.93, 7.3, 29], "900 K": [0.2, 0.76, 6.1, 27]}, "conductivity_over_relaxation_time_by_axis_1e18_per_ohm_m_s": {"a": {"300 K": [0.17, 1.6, 12, 43], "600 K": [0.14, 1.4, 11, 42], "900 K": [0.29, 1.1, 9.0, 40]}, "c": {"300 K": [0.011, 0.1, 0.39, 3.2], "600 K": [0.0075, 0.068, 0.37, 2.8], "900 K": [0.021, 0.051, 0.35, 2.4]}}, "undoped_seebeck_coefficient_microvolt_per_K": {"300 K": -54, "600 K": -40, "900 K": -44}, "undoped_seebeck_coefficient_with_scattering_by_density_of_states_microvolt_per_K": {"300 K": -272, "600 K": -172, "900 K": -137}, "undoped_seebeck_coefficient_by_axis_microvolt_per_K": {"a": {"300 K": -38, "600 K": -27, "900 K": -35}, "c": {"300 K": -392, "600 K": -305, "900 K": -242}}, "undoped_conductivity_over_relaxation_time_1e18_per_ohm_m_s": {"300 K": 5.2e-05, "600 K": 0.021, "900 K": 0.19}, "undoped_conductivity_over_relaxation_time_by_axis_1e18_per_ohm_m_s": {"a": {"300 K": 7.4e-05, "600 K": 0.03, "900 K": 0.28}, "c": {"300 K": 7.2e-06, "600 K": 0.0029, "900 K": 0.025}}, "undoped_carriers_of_each_sign_per_cm3": {"300 K": 200000000000000.0, "600 K": 9.8e+16, "900 K": 1.1e+18}, "fermi_level_below_the_valence_band_top_eV": {"300 K": [-0.04, 0.03, 0.17, 0.48], "600 K": [-0.15, -0.02, 0.15, 0.47], "900 K": [-0.25, -0.1, 0.11, 0.44]}, "conductivity_mass_in_electron_masses": {"300 K": [0.24, 0.25, 0.34, 0.95], "600 K": [0.29, 0.3, 0.39, 0.98], "900 K": [0.37, 0.38, 0.46, 1.0]}, "seebeck_mass_in_electron_masses": {"300 K": [0.36, 0.37, 0.4, 0.74], "600 K": [0.39, 0.39, 0.41, 0.8], "900 K": [0.42, 0.42, 0.45, 0.83]}, "highest_power_factor_over_relaxation_time_1e10_W_per_m_K2_s": {"300 K": 3.8, "600 K": 9.0, "900 K": 14}, "doping_at_that_power_factor_per_cm3": {"300 K": 2e+19, "600 K": 4e+19, "900 K": 1e+20}, "seebeck_coefficient_at_that_power_factor_microvolt_per_K": {"300 K": 129, "600 K": 155, "900 K": 155}, "gap_of_these_bands_eV": 0.52}, "structure": {"cell": {"a": 4.881, "c": 17.634}, "sites": [["Ba", "4e", 0, 0, 0.1651], ["Ca", "4c", 0, 0.5, 0], ["Sb", "4e", 0, 0, 0.3732], ["O", "2a", 0, 0, 0]], "relaxed_in": "r²SCAN+rVV10", "starting_structure": "a calculated one, made by putting other elements into a structure from the Materials Project or the Crystallography Open Database and relaxing it with the learned potential PET-OMat"}, "ground_state": {"method": "r²SCAN+rVV10", "program": "dft", "energy_above_hull_meV_per_atom": 0, "magnetic_order": "none"}, "notes_on_the_results": {"notes": ["The undoped crystal's own electrons and holes change the coefficient by 10 μV/K or more up to 10¹⁸ per cm³ at 600 K and up to 10¹⁹ at 900 K, and the second set's often at heavier doping and lower temperature too. Those values hang on the gap, and on giving electrons and holes the same relaxation time. r²SCAN usually makes a gap too narrow. HSE06 gives these bands a gap of 0.72 eV.", "The bands have a gap of 0.52 eV, against a gap of 0.72 eV without spin–orbit coupling.", "Within 0.3 eV of their top, the valence bands have maxima at the zone-boundary point k = (0, 0, 1) (one valley). Here k is in the reciprocal axes of the conventional cell. Valleys with a barrier of under 15 meV between them count as one. Where two bands cross, the interpolation can make the crossing look like a valley.", "The sums count the calculated bands' states within 1.2 eV of the band edges, with BoltzTraP2's limit on the Fermi function's argument (fd._FD_XMAX) set to 60. For the second set, our script finds the mean squared velocity at each energy in bins of 0.005 meV, on up to eight randomly shifted k-meshes.", "BoltzTraP2 interpolated the bands from 162 k-points that symmetry leaves distinct, and misses further points near the edges by about 1 meV. The crystal's lattice planes lie up to 8.8 Å apart, so each k-point near a band edge was put on a line of 12 across the zone, at right angles to those planes. As a check, the sums were repeated with lines of half as many, and with a Fourier series that is smoother from one line to the next, each time with other random shifts. That changes the given tables of Seebeck coefficients and conductivities by 3% or less, with a coefficient's size taken as at least 86 μV/K and at most 500.", "The undoped values hang on the gap, and the coefficient above all on the assumption that electrons and holes have the same relaxation time. At 300 and 600 K they hold only for a perfect crystal, since a real one's defects can outnumber so few carriers.", "The values without an axis are for grains of all orientations side by side. It can conduct under 5% as well along c as it does at best, so the coefficient there is of little use, and a few carriers of the other sign can set it."]}, "run_times": {"this_property": ["r²SCAN single point, 2 runs (7 atoms): 5 s (75 k-points) and 13 s (243 k-points) on 4 vCPUs (AMD EPYC).", "r²SCAN single point with band energies, 2 runs (7 atoms, 100 k-points): 7 s (bands at 3 k-points) and 12 s (bands at 61 k-points) on 4 vCPUs (AMD EPYC).", "r²SCAN+SOC single point with band energies, 4 runs (7 atoms, 100 k-points): from 7 s (bands at 32 k-points) to 11 s (bands at 30 k-points) on 16 vCPUs (AMD EPYC), summing to 37 s.", "r²SCAN+SOC single point with band energies (7 atoms, 100 k-points, bands at 94 k-points): 2.4 min on 4 vCPUs (Intel Xeon).", "BoltzTraP2, band interpolation and Boltzmann transport, 3 runs (7 atoms, 7 bands): from 12 s (162 irreducible k-points) to 25 s (123 irreducible k-points) on 4 vCPUs (AMD EPYC), summing to 62 s.", "BoltzTraP2, band interpolation and search for valleys (7 atoms, 7 bands, 74 irreducible k-points): 6 s on 4 vCPUs (AMD EPYC).", "Together these used 26 vCPU-minutes."]}}